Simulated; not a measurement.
{"material": "TaNi₂Ga on 6H-SiC(0001)", "family": "contacts to silicon carbide", "design": {"semiconductor": "6H-SiC", "face": "(0001)", "contact": "TaNi2Ga"}, "name": "TaNi₂Ga on 6H-SiC(0001)", "semiconductor": "6H-SiC", "semiconductor_face": "(0001)", "contact": "TaNi2Ga", "contact_structure": "relaxed from COD 1522471", "contact_space_group": "Fm-3m", "spin": "none, so any magnetic order is left out", "terminating_element": null, "segregated_element": null, "method": "Periodic cells of alternating semiconductor and contact, each with two interfaces and its own orientation of the contact, which takes the strain. The learned potential PET-MAD chose each cell's endings and arrangement. Our DFT code then relaxed all but the semiconductor's middle in r²SCAN (PAW, 480 eV). A barrier joins r²SCAN's Fermi level to the bulk's HSE06 band edges through the electrostatic potential in that middle, with spin–orbit coupling in the valence edge. It is the named face's, and the interface energy is the mean of that face's and the opposite one's. The interface energy is against the bulk semiconductor and the strained contact, whose strain energy is the learned potential's, at the chemical potentials given, which are in the middle of any range that is left free, and against the pure element for any added atoms. That with no reservoir has each cell at the potentials that favour it least, of those that the two crystals allow. A relaxation has settled once its forces are under 0.12 eV/Å and the next step promises under 0.03 eV, or once they are under 0.35 eV/Å and two steps have gained under 0.03 eV.", "check_against_measurements": {"summary": "This method failed its comparison with measurements on such contacts. Against 8 published barriers of cleanly laid or reacted contacts on bare 6H-SiC, it was 0.39 eV off (root mean square), and 0.18 eV too high on average. Seven more, on oxygen-covered 3C-SiC, were 0.71 eV too low. Over all 15, the difference between two contacts was 0.51 eV off, which is worse than the 0.41 eV of predicting none, and had the right sign in only 12 of 23 pairs that differ by 0.2 eV or more. Most compounds, and interface energies, are unchecked. The calculated gaps are 0.11 to 0.14 eV under the measured ones in Hara's thesis (Kyoto University). So these values are this method's, and aren't known to be a real contact's.", "properties": {}}, "notes": ["with one cell, the barrier is that of the arrangement found, and another search could give a different one", "on this polar face the barrier is rough, as the potential's slope in the semiconductor's middle is followed in a straight line to the face", "every interface is clean and at 0 K; the search lets the outer 3 to 4 Å of each crystal mix, which for a reactive metal can take up most or all of the contact, as that may be only 11 Å thick", "the search is short and can miss the lowest arrangement, and the barriers have no image lowering or band bending", "the k-mesh is shifted to leave out the zone's centre, so states at a band's very edge aren't sampled; a negative barrier means that the Fermi level lies in the band, and its size is rough", "VASP supplied the band edges' small steps from the k-mesh to the true extrema, and the spin–orbit shift", "the search could add or remove outer atoms, so the element that meets the contact needn't be the one that usually ends this face"], "electron_barrier_eV": 0.62, "hole_barrier_eV": 2.29, "hse06_band_gap_eV": 2.91, "interface_energy_J_per_m2": 1.61, "interface_energy_with_no_reservoir_J_per_m2": 2.28, "values_are": "means over the cells", "cells_without_a_result": 0, "barrier_standard_error_eV": 0.27, "barrier_standard_error_is": "from the 0.27 eV by which such a contact's cells usually scatter", "chemical_potentials_against_the_elements_eV": {"Si": -0.36, "C": -0.36, "Ta": -0.49, "Ni": -0.25, "Ga": -0.49}, "cells": [{"contact_face": "(111)", "contact_strains_percent": [-2.8, -2.8], "area_angstrom2": 57.4, "formula": "C63Ga16Ni32Si71Ta12", "electron_barrier_eV": 0.62, "hole_barrier_eV": 2.29, "interface_energy_J_per_m2": 1.61, "rough_electron_barrier_at_the_opposite_face_eV": 1.03, "k_mesh": [4, 4, 1], "largest_force_eV_per_angstrom": 0.092, "relaxation_settled": true, "thickest_mixed_layer_angstrom": 0.5, "contact_atoms": 60, "contact_atoms_over_3.6_angstrom_from_the_semiconductors": 36, "structure_from_the_learned_potential": {"lattice_angstrom": [[-1.538, 7.993, 0.0], [-6.153, -5.329, 0.0], [1.689, 0.984, 38.331]], "species": ["Ta", "Ta", "Ta", "Ta", "Ni", "Ni", "Ga", "Ga", "Ga", "Ga", "Ni", "Ni", "Ni", "Ni", "Ni", "Ni", "Ni", "Si", "Si", "Si", "Si", "Si", "Si", "Si", "C", "C", "C", "C", "C", "C", "C", "Si", "Si", "Si", "Si", "Si", "Si", "Si", "C", "C", "C", "C", "C", "C", "C", "Si", "Si", "Si", "Si", "Si", "Si", "Si", "C", "C", "C", "C", "C", "C", "C", "Si", "Si", "Si", "Si", "Si", "Si", "Si", "C", "C", "C", "C", "C", "C", "C", "Si", "Si", "Si", "Si", "Si", "Si", "Si", "C", "C", "C", "C", "C", "C", "C", "Si", "Si", "Si", "Si", "Si", "Si", "Si", "C", "C", "C", "C", "C", "C", "C", "Si", "Si", "Si", "Si", "Si", "Si", "Si", "C", "C", "C", "C", "C", "C", "C", "Si", "Si", "Si", "Si", "Si", "Si", "Si", "C", "C", "C", "C", "C", "C", "C", "Si", "Si", "Si", "Si", "Si", "Si", "Si", "C", "C", "C", "C", "C", "C", "C", "Si", "Si", "Si", "Si", "Si", "Si", "Si", "Ni", "Ni", "Ni", "Ni", "Si", "Ni", "Ni", "Ni", "Ga", "Ga", "Ga", "Ga", "Ta", "Ta", "Ta", "Ta", "Ni", "Ni", "Ni", "Ni", "Ga", "Ga", "Ga", "Ga", "Ni", "Ni", "Ni", "Ni", "Ta", "Ta", "Ta", "Ta", "Ni", "Ni", "Ni", "Ni", "Ga", "Ga", "Ga", "Ga", "Ni", "Ni", "Ni", "Ni"], "cartesian_positions_angstrom": [[-3.803, 2.98, -16.408], [-0.347, 1.636, -16.418], [-1.104, 5.668, -16.234], [-3.012, -0.816, -16.294], [-4.014, -3.205, -16.061], [-4.798, 0.866, -15.489], [-5.53, -1.484, -15.015], [-6.379, 2.684, -14.912], [-3.424, 5.155, -14.83], [-2.4, 1.438, -14.631], [-0.956, -0.659, -14.485], [-1.718, 3.636, -14.049], [-4.319, 2.805, -13.62], [-6.299, -3.729, -13.593], [-6.378, 0.327, -13.576], [-3.499, -0.305, -13.528], [-4.039, -2.778, -13.601], [-6.092, -1.737, -12.442], [-1.569, 0.408, -12.321], [-4.726, 1.033, -12.254], [-6.08, 3.516, -12.292], [-3.06, 3.947, -12.222], [-1.834, 6.165, -12.193], [-2.781, -1.835, -12.097], [-6.144, -1.767, -10.485], [-1.561, 0.845, -10.434], [-4.631, 0.909, -10.388], [-6.145, 3.542, -10.406], [-3.062, 3.566, -10.375], [-1.546, 6.224, -10.324], [-3.07, -1.78, -10.275], [-6.169, -3.556, -9.84], [-3.073, 1.775, -9.798], [-4.626, -0.881, -9.775], [-1.518, 4.441, -9.757], [-6.163, 1.78, -9.741], [-4.612, 4.429, -9.72], [-1.536, -0.889, -9.679], [-6.157, -3.552, -7.924], [-3.074, 1.773, -7.897], [-4.627, -0.883, -7.884], [-1.529, 4.435, -7.871], [-6.154, 1.781, -7.863], [-4.617, 4.43, -7.85], [-1.537, -0.884, -7.822], [-1.536, 2.658, -7.25], [-4.625, -2.664, -7.248], [-3.086, 0.003, -7.231], [-6.156, 0.002, -7.228], [-4.61, 2.656, -7.229], [-6.15, -5.318, -7.229], [-3.073, 5.322, -7.222], [-4.62, -2.664, -5.353], [-6.157, 0.0, -5.342], [-3.083, 0.001, -5.343], [-4.613, 2.661, -5.342], [0.003, 0.006, -5.342], [-1.538, 2.66, -5.354], [-3.076, 5.326, -5.339], [-6.154, -3.551, -4.716], [-1.539, 4.437, -4.717], [-4.618, -0.889, -4.717], [-6.153, 1.777, -4.716], [-1.538, -0.887, -4.719], [-3.076, 1.776, -4.716], [-4.617, 4.44, -4.719], [-6.153, -3.553, -2.831], [-1.538, 4.441, -2.831], [-4.615, -0.888, -2.831], [-6.153, 1.776, -2.831], [-1.538, -0.888, -2.831], [-3.077, 1.776, -2.831], [-4.615, 4.441, -2.831], [-1.538, 0.888, -2.204], [-3.077, 3.553, -2.204], [-6.153, -1.776, -2.204], [-1.538, 6.217, -2.204], [-3.077, -1.776, -2.204], [-4.615, 0.888, -2.204], [-6.153, 3.553, -2.204], [-1.538, 0.888, -0.317], [-3.077, 3.553, -0.317], [-6.153, -1.776, -0.317], [-1.538, 6.217, -0.317], [-3.077, -1.776, -0.317], [-4.615, 0.888, -0.317], [-6.153, 3.553, -0.317], [-4.615, -2.664, 0.314], [-6.153, 0.0, 0.314], [-3.077, 0.0, 0.314], [-4.615, 2.664, 0.314], [0.0, 0.0, 0.314], [-1.538, 2.664, 0.314], [-3.077, 5.329, 0.314], [-4.615, -2.664, 2.206], [-6.153, 0.0, 2.206], [-3.077, 0.0, 2.206], [-4.615, 2.664, 2.206], [0.0, 0.0, 2.206], [-1.538, 2.664, 2.206], [-3.077, 5.329, 2.206], [-1.538, 0.888, 2.831], [-3.077, 3.553, 2.831], [-6.153, -1.776, 2.831], [-1.538, 6.217, 2.831], [-3.077, -1.776, 2.831], [-4.615, 0.888, 2.831], [-6.153, 3.553, 2.831], [-1.538, 0.885, 4.722], [-3.072, 3.556, 4.722], [-6.159, -1.778, 4.727], [-1.538, 6.218, 4.725], [-3.077, -1.769, 4.727], [-4.619, 0.891, 4.722], [-6.148, 3.55, 4.727], [-6.152, -3.562, 5.339], [-1.541, 4.448, 5.355], [-4.625, -0.883, 5.34], [-6.158, 1.772, 5.354], [-1.532, -0.888, 5.354], [-3.077, 1.777, 5.336], [-4.606, 4.448, 5.339], [-3.077, 1.777, 7.225], [-4.633, -0.882, 7.231], [-6.148, -3.57, 7.23], [-4.602, 4.455, 7.23], [-1.545, 4.455, 7.264], [-6.161, 1.765, 7.263], [-1.524, -0.887, 7.262], [-4.615, -2.664, 7.809], [-3.08, -0.012, 7.832], [-1.526, 2.67, 7.83], [-4.625, 2.675, 7.832], [-7.679, 2.661, 7.911], [-3.08, 5.345, 7.912], [-6.164, -0.008, 7.913], [-4.617, -2.663, 9.675], [-4.621, 2.684, 9.711], [-1.523, 2.661, 9.708], [-3.091, -0.012, 9.712], [-3.086, 5.354, 9.868], [-7.672, 2.658, 9.866], [-6.174, -0.016, 9.868], [-3.078, 1.778, 10.179], [-6.14, -3.509, 10.353], [-4.661, 4.434, 10.36], [-4.585, -0.922, 10.359], [-6.054, 1.754, 10.512], [-1.569, -0.789, 10.514], [-1.611, 4.366, 10.515], [-4.618, -2.667, 11.941], [-6.131, -0.666, 12.06], [-7.122, 3.014, 12.055], [-3.682, 5.668, 12.073], [-3.078, 1.777, 12.396], [-2.214, 3.896, 12.917], [-1.68, -0.021, 12.959], [-5.343, 1.475, 12.955], [-1.546, 6.218, 13.122], [-3.945, -0.586, 13.155], [-4.68, 3.717, 13.156], [-0.595, 2.216, 13.141], [-6.217, -0.848, 14.65], [-6.912, 3.05, 14.638], [-3.79, 5.811, 14.67], [-3.067, 1.803, 14.824], [-0.662, 2.24, 15.667], [-3.886, -0.508, 15.703], [-1.543, 6.222, 15.752], [-4.649, 3.636, 15.72], [-1.558, 0.016, 16.513], [-4.603, -2.646, 16.587], [-2.308, 4.001, 16.566], [-5.375, 1.338, 16.5], [-3.838, 5.792, 17.241], [-6.924, 3.109, 17.181], [-3.104, 1.802, 17.33], [-6.153, -0.875, 17.222], [-4.644, 3.521, 18.325], [-1.505, 6.259, 18.312], [-3.854, -0.381, 18.325], [-0.783, 2.19, 18.244], [-1.549, 0.014, 19.447], [-4.638, -2.634, 19.3], [-2.329, 3.965, 19.363], [-5.351, 1.356, 19.54], [-3.874, 5.763, 19.886], [-6.89, 3.124, 20.075], [-3.089, 1.766, 20.221], [-6.147, -0.858, 20.023], [-4.559, 3.584, 20.95], [-1.626, 6.215, 20.846], [-3.834, -0.489, 20.896], [-0.761, 2.246, 20.702]]}, "structure_relaxed_in_r2scan": {"lattice_angstrom": [[-1.538, 7.993, 0.0], [-6.153, -5.329, 0.0], [1.71, 0.971, 38.236]], "species": ["Ta", "Ta", "Ta", "Ta", "Ni", "Ni", "Ga", "Ga", "Ga", "Ga", "Ni", "Ni", "Ni", "Ni", "Ni", "Ni", "Ni", "Si", "Si", "Si", "Si", "Si", "Si", "Si", "C", "C", "C", "C", "C", "C", "C", "Si", "Si", "Si", "Si", "Si", "Si", "Si", "C", "C", "C", "C", "C", "C", "C", "Si", "Si", "Si", "Si", "Si", "Si", "Si", "C", "C", "C", "C", "C", "C", "C", "Si", "Si", "Si", "Si", "Si", "Si", "Si", "C", "C", "C", "C", "C", "C", "C", "Si", "Si", "Si", "Si", "Si", "Si", "Si", "C", "C", "C", "C", "C", "C", "C", "Si", "Si", "Si", "Si", "Si", "Si", "Si", "C", "C", "C", "C", "C", "C", "C", "Si", "Si", "Si", "Si", "Si", "Si", "Si", "C", "C", "C", "C", "C", "C", "C", "Si", "Si", "Si", "Si", "Si", "Si", "Si", "C", "C", "C", "C", "C", "C", "C", "Si", "Si", "Si", "Si", "Si", "Si", "Si", "C", "C", "C", "C", "C", "C", "C", "Si", "Si", "Si", "Si", "Si", "Si", "Si", "Ni", "Ni", "Ni", "Ni", "Si", "Ni", "Ni", "Ni", "Ga", "Ga", "Ga", "Ga", "Ta", "Ta", "Ta", "Ta", "Ni", "Ni", "Ni", "Ni", "Ga", "Ga", "Ga", "Ga", "Ni", "Ni", "Ni", "Ni", "Ta", "Ta", "Ta", "Ta", "Ni", "Ni", "Ni", "Ni", "Ga", "Ga", "Ga", "Ga", "Ni", "Ni", "Ni", "Ni"], "cartesian_positions_angstrom": [[-3.864, 3.01, -16.405], [-0.286, 1.692, -16.461], [-1.12, 5.729, -16.211], [-3.054, -0.813, -16.253], [-4.009, -3.168, -15.994], [-4.792, 0.873, -15.413], [-5.575, -1.442, -15.007], [-6.37, 2.712, -14.916], [-3.418, 5.158, -14.807], [-2.365, 1.455, -14.724], [-0.959, -0.652, -14.537], [-1.721, 3.643, -14.037], [-4.322, 2.795, -13.633], [-6.304, -3.721, -13.61], [-6.433, 0.351, -13.558], [-3.416, -0.265, -13.537], [-4.084, -2.702, -13.573], [-6.124, -1.718, -12.441], [-1.572, 0.438, -12.319], [-4.73, 1.005, -12.278], [-6.05, 3.558, -12.304], [-3.057, 3.898, -12.227], [-1.851, 6.193, -12.169], [-2.779, -1.808, -12.095], [-6.149, -1.767, -10.49], [-1.559, 0.843, -10.426], [-4.63, 0.906, -10.398], [-6.14, 3.542, -10.415], [-3.062, 3.576, -10.37], [-1.556, 6.223, -10.306], [-3.065, -1.779, -10.27], [-6.165, -3.556, -9.851], [-3.077, 1.774, -9.806], [-4.627, -0.88, -9.788], [-1.516, 4.442, -9.754], [-6.158, 1.777, -9.753], [-4.613, 4.432, -9.724], [-1.538, -0.886, -9.672], [-6.154, -3.554, -7.924], [-3.07, 1.774, -7.896], [-4.626, -0.885, -7.885], [-1.53, 4.432, -7.866], [-6.152, 1.78, -7.865], [-4.615, 4.43, -7.85], [-1.536, -0.88, -7.817], [-1.532, 2.656, -7.254], [-4.624, -2.664, -7.255], [-3.086, 0.004, -7.237], [-6.154, 0.0, -7.236], [-4.609, 2.655, -7.237], [-6.146, -5.318, -7.234], [-3.072, 5.324, -7.228], [-4.619, -2.663, -5.354], [-6.155, 0.002, -5.343], [-3.083, 0.001, -5.342], [-4.611, 2.66, -5.343], [0.004, 0.007, -5.341], [-1.536, 2.66, -5.352], [-3.076, 5.323, -5.338], [-6.152, -3.551, -4.719], [-1.537, 4.437, -4.72], [-4.618, -0.888, -4.72], [-6.152, 1.778, -4.718], [-1.539, -0.888, -4.723], [-3.075, 1.775, -4.719], [-4.619, 4.439, -4.722], [-6.153, -3.553, -2.831], [-1.538, 4.441, -2.831], [-4.615, -0.888, -2.831], [-6.153, 1.776, -2.831], [-1.538, -0.888, -2.831], [-3.077, 1.776, -2.831], [-4.615, 4.441, -2.831], [-1.538, 0.888, -2.204], [-3.077, 3.553, -2.204], [-6.153, -1.776, -2.204], [-1.538, 6.217, -2.204], [-3.077, -1.776, -2.204], [-4.615, 0.888, -2.204], [-6.153, 3.553, -2.204], [-1.538, 0.888, -0.317], [-3.077, 3.553, -0.317], [-6.153, -1.776, -0.317], [-1.538, 6.217, -0.317], [-3.077, -1.776, -0.317], [-4.615, 0.888, -0.317], [-6.153, 3.553, -0.317], [-4.615, -2.664, 0.314], [-6.153, 0.0, 0.314], [-3.077, 0.0, 0.314], [-4.615, 2.664, 0.314], [0.0, 0.0, 0.314], [-1.538, 2.664, 0.314], [-3.077, 5.329, 0.314], [-4.615, -2.664, 2.206], [-6.153, 0.0, 2.206], [-3.077, 0.0, 2.206], [-4.615, 2.664, 2.206], [0.0, 0.0, 2.206], [-1.538, 2.664, 2.206], [-3.077, 5.329, 2.206], [-1.538, 0.888, 2.831], [-3.077, 3.553, 2.831], [-6.153, -1.776, 2.831], [-1.538, 6.217, 2.831], [-3.077, -1.776, 2.831], [-4.615, 0.888, 2.831], [-6.153, 3.553, 2.831], [-1.539, 0.883, 4.718], [-3.073, 3.554, 4.718], [-6.158, -1.781, 4.724], [-1.539, 6.216, 4.722], [-3.077, -1.772, 4.724], [-4.619, 0.889, 4.718], [-6.149, 3.549, 4.724], [-6.153, -3.564, 5.339], [-1.541, 4.445, 5.352], [-4.624, -0.885, 5.339], [-6.157, 1.77, 5.353], [-1.532, -0.89, 5.352], [-3.077, 1.775, 5.334], [-4.606, 4.445, 5.339], [-3.077, 1.775, 7.215], [-4.631, -0.886, 7.225], [-6.148, -3.569, 7.224], [-4.604, 4.451, 7.225], [-1.547, 4.45, 7.255], [-6.157, 1.762, 7.255], [-1.524, -0.887, 7.254], [-4.615, -2.666, 7.807], [-3.08, -0.012, 7.832], [-1.528, 2.664, 7.832], [-4.621, 2.672, 7.833], [-7.675, 2.658, 7.907], [-3.08, 5.344, 7.909], [-6.166, -0.014, 7.91], [-4.615, -2.665, 9.673], [-4.613, 2.686, 9.704], [-1.522, 2.653, 9.702], [-3.095, -0.009, 9.702], [-3.077, 5.357, 9.846], [-7.668, 2.651, 9.84], [-6.176, -0.016, 9.849], [-3.077, 1.777, 10.199], [-6.139, -3.522, 10.338], [-4.647, 4.44, 10.345], [-4.595, -0.918, 10.345], [-6.043, 1.751, 10.516], [-1.571, -0.78, 10.516], [-1.616, 4.358, 10.519], [-4.61, -2.669, 11.92], [-6.121, -0.684, 12.078], [-7.128, 3.023, 12.046], [-3.681, 5.655, 12.073], [-3.082, 1.769, 12.405], [-2.214, 3.893, 12.87], [-1.667, -0.028, 12.908], [-5.356, 1.476, 12.902], [-1.54, 6.211, 13.155], [-3.939, -0.579, 13.159], [-4.674, 3.71, 13.172], [-0.597, 2.22, 13.154], [-6.2, -0.858, 14.656], [-6.92, 3.051, 14.61], [-3.798, 5.815, 14.653], [-3.074, 1.774, 14.831], [-0.725, 2.212, 15.655], [-3.875, -0.49, 15.659], [-1.54, 6.224, 15.724], [-4.639, 3.602, 15.683], [-1.564, 0.002, 16.518], [-4.617, -2.632, 16.458], [-2.296, 4.031, 16.489], [-5.374, 1.324, 16.5], [-3.874, 5.762, 17.276], [-6.911, 3.149, 17.147], [-3.067, 1.87, 17.344], [-6.138, -0.887, 17.364], [-4.656, 3.522, 18.265], [-1.513, 6.298, 18.256], [-3.816, -0.347, 18.278], [-0.768, 2.184, 18.223], [-1.539, 0.044, 19.396], [-4.612, -2.596, 19.092], [-2.315, 3.991, 19.146], [-5.359, 1.354, 19.45], [-3.866, 5.782, 19.859], [-6.878, 3.147, 20.026], [-3.08, 1.81, 20.168], [-6.144, -0.855, 20.002], [-4.565, 3.624, 20.85], [-1.603, 6.218, 20.762], [-3.833, -0.427, 20.822], [-0.736, 2.253, 20.688]]}}], "notes_on_the_results": {"notes": ["the search could add or remove atoms at the chemical potentials given, as if from a reservoir, and the interface energy includes what that gained; had the two crystals been their only source, with pure elements left over, the same cells would give 2.28 J/m², or less if those elements reacted in turn"]}, "run_times": ["structure search with the learned potential PET-MAD (194 atoms): 1,167 s on 16 vCPUs (AMD EPYC).", "r²SCAN relaxation in our DFT code (194 atoms): 184 s on 16 vCPUs (AMD EPYC).", "r²SCAN single point in our DFT code (194 atoms): 2,208 s on 16 vCPUs (Intel Xeon)."]}